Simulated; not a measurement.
{"material": "amorphous Al₆₁Ti₂₉La₁₀ oxide", "family": "amorphous high-κ oxides", "design": {"base": "Al", "second": "La", "second_percent": 10, "third": "Ti", "third_percent": 29, "fourth": null, "fourth_percent": 0, "nitrogen": 0}, "nominal_atomic_percent": {"Al": 23.06, "La": 3.78, "O": 62.19, "Ti": 10.96}, "method": "One cell of this glass, which learned potentials quenched from the melt and DFT then relaxed. One cell's values scatter about the glass's. Springs kept the hot anions from pairing. So fast a quench leaves more disorder than a real glass has, and the composition may really crystallise or unmix. VASP then calculated the cells in r²SCAN+rVV10 at one k-point, without spin. A cell counts as relaxed if no force is over 0.15 eV/Å. A learned potential proposes how the ions follow a strain or a field, and directions in which it slides are pinned. That can leave one cell's modulus a fifth too high. The moduli are Voigt's averages, an upper bound. Neighbours are counted within 1.32 times the cation's usual distance to its three nearest anions, and their means are over the cations. The mean bond length averages each kind of bond's median. The formation energy is from the elements' crystals and molecules, whose runs had their own cutoff and k-meshes, with no correction. The electrons' responses are plain r²SCAN's. The spectrum is of independent electrons on a finer mesh, with the empty bands raised by HSE06's shift. Tauc's line is fitted where α is 30,000 to 200,000 per cm, and no gap is given where it ends well below the cells' lowest transitions. The index is at 633 nm, from ε∞ in a finite field, with that spectrum's dispersion.", "check_against_measurements": {"summary": "Against measurements on dense films and bulk glasses of oxides and oxynitrides, this method's mean error, and its root-mean-square error in a change, were: density 1% low and 5% (45 cases); Young's modulus 18% low and 21% (29 cases); index 1% high and 3% (34 cases); dielectric constant κ 3% low and 37% (76 cases); Tauc gap 13% low and 23% (31 cases, and 1 with no value). Over amorphous materials of all sorts, they were 1% high and 2% for 50 bond lengths, and 1% high and 13% for 53 coordination numbers. No formation energy or thermal conductivity was compared.", "properties": {"density": {"bar": "met", "least_change_taken_as_resolved": "12%"}, "Young's modulus": {"bar": "missed, with an error in a change of 21% (23% among films), against a bar of 11% and 64% for predicting no change", "least_change_taken_as_resolved": "26%"}, "refractive index": {"bar": "missed, with an error in a change of 4.1% among films, against a bar of 3.5% and 19% for predicting no change", "least_change_taken_as_resolved": "7%"}, "dielectric constant κ": {"bar": "missed, with an error in a change of 37% (45% among films), against a bar of 15% and 90% for predicting no change", "least_change_taken_as_resolved": "57%"}, "Tauc gap": {"bar": "missed, with an error in a change of 23%, against a bar of 9% and 39% for predicting no change", "least_change_taken_as_resolved": "26%"}, "mean bond length": {"bar": "missed, with an error in a change of 2.7% among films, against a bar of 2% and 22% for predicting no change", "least_change_taken_as_resolved": "4%"}, "mean coordination number": {"bar": "missed, with an error in a change of 13% (15% among films), against a bar of 10% and 69% for predicting no change", "least_change_taken_as_resolved": "17%"}}}, "atoms_in_the_cell": {"Al": 22, "La": 4, "O": 61, "Ti": 11}, "density_g_per_cm3": 3.757, "youngs_modulus_gpa": 115.318, "mean_coordination": 5.027, "mean_bond_length_angstrom": 1.952, "formation_energy_ev_per_atom": -3.309, "bulk_modulus_gpa": 94.77, "shear_modulus_gpa": 44.449, "failures": [], "structure_from_the_learned_potential": {"cubic_cell_side_angstrom": 10.523, "positions_angstrom": {"Al": [[8.582, 10.153, 1.176], [4.737, 6.612, 1.596], [2.008, 0.23, 8.034], [5.374, 9.702, 2.397], [10.206, 8.909, 3.378], [5.538, 1.661, 4.326], [9.051, 5.928, 4.025], [10.2, 0.783, 5.519], [4.267, 7.11, 3.987], [7.405, 5.514, 1.353], [7.043, 8.252, 10.46], [7.169, 0.918, 9.384], [4.701, 3.709, 6.391], [7.49, 0.372, 6.411], [8.234, 4.27, 9.625], [5.443, 9.013, 5.455], [3.961, 1.812, 1.882], [8.628, 8.491, 5.421], [9.833, 7.009, 0.103], [4.77, 1.132, 7.487], [1.941, 3.152, 0.401], [6.931, 2.279, 1.364]], "La": [[8.451, 3.236, 6.593], [2.673, 6.488, 9.223], [10.49, 2.23, 2.707], [2.049, 9.858, 0.955]], "O": [[9.143, 0.676, 6.946], [6.569, 1.078, 7.76], [9.563, 9.851, 4.757], [4.471, 8.134, 2.498], [5.108, 5.697, 3.071], [7.104, 7.173, 8.939], [0.216, 5.531, 3.847], [9.435, 7.502, 6.578], [4.163, 0.084, 1.498], [3.648, 0.404, 8.704], [2.927, 4.06, 6.262], [5.525, 5.312, 6.59], [6.044, 1.797, 10.388], [6.934, 3.952, 0.708], [8.956, 7.679, 3.843], [7.081, 1.546, 5.222], [10.188, 10.009, 2.017], [8.333, 2.514, 9.256], [0.277, 6.897, 9.135], [2.101, 1.676, 1.488], [0.945, 0.26, 9.414], [5.866, 7.281, 4.855], [6.699, 4.363, 8.733], [2.711, 6.128, 3.969], [7.183, 9.217, 6.012], [1.252, 8.434, 3.922], [3.843, 3.134, 0.564], [1.627, 9.512, 6.872], [3.706, 8.332, 5.182], [6.16, 9.573, 9.543], [4.453, 1.869, 5.909], [9.11, 5.027, 8.233], [6.91, 9.511, 1.514], [2.004, 3.963, 9.251], [5.69, 3.698, 4.828], [0.494, 7.178, 1.423], [8.104, 5.339, 5.399], [5.467, 10.227, 4.093], [5.721, 2.044, 2.544], [1.308, 4.374, 1.571], [3.065, 6.33, 1.15], [1.262, 0.825, 4.632], [1.651, 3.434, 4.221], [4.644, 2.929, 8.113], [4.864, 9.877, 6.921], [1.593, 6.685, 6.506], [6.32, 6.834, 0.88], [0.402, 4.581, 6.54], [10.496, 2.565, 7.989], [7.767, 5.312, 3.011], [8.388, 1.42, 1.756], [3.68, 1.805, 3.659], [4.514, 7.426, 8.045], [9.695, 2.348, 4.871], [8.841, 5.533, 0.303], [4.694, 5.354, 9.679], [3.193, 8.64, 9.868], [2.074, 1.692, 7.0], [8.658, 0.178, 9.971], [0.145, 2.544, 0.188], [8.754, 8.33, 0.391]], "Ti": [[4.588, 9.171, 8.697], [1.511, 3.385, 7.612], [10.228, 6.23, 7.488], [1.953, 8.295, 5.61], [5.893, 6.067, 8.309], [10.003, 1.507, 9.442], [1.627, 5.056, 5.098], [5.199, 3.513, 9.775], [6.347, 5.396, 4.61], [1.585, 5.977, 2.262], [2.562, 2.03, 5.027]]}}, "structure_relaxed_by_dft": {"cubic_cell_side_angstrom": 10.544, "positions_angstrom": {"Al": [[8.604, 10.18, 1.172], [4.769, 6.606, 1.653], [1.971, 0.267, 8.052], [5.385, 9.724, 2.412], [10.231, 8.949, 3.391], [5.563, 1.665, 4.338], [9.095, 5.945, 4.028], [10.193, 0.816, 5.481], [4.29, 7.121, 4.033], [7.419, 5.488, 1.375], [7.039, 8.214, 10.517], [6.934, 0.555, 9.489], [4.718, 3.693, 6.393], [7.524, 0.381, 6.478], [8.28, 4.387, 9.584], [5.463, 9.043, 5.471], [3.986, 1.805, 1.881], [8.626, 8.523, 5.405], [9.861, 7.026, 0.091], [4.776, 1.117, 7.497], [1.972, 3.146, 0.387], [6.97, 2.275, 1.346]], "La": [[8.493, 3.269, 6.617], [2.646, 6.45, 9.311], [10.52, 2.338, 2.693], [2.007, 9.928, 0.918]], "O": [[9.186, 0.718, 6.945], [6.568, 0.984, 7.847], [9.555, 9.895, 4.742], [4.527, 8.135, 2.536], [5.143, 5.698, 3.129], [7.054, 7.176, 8.974], [0.24, 5.536, 3.835], [9.49, 7.578, 6.557], [4.164, 0.068, 1.504], [3.631, 0.403, 8.707], [2.958, 4.105, 6.283], [5.535, 5.31, 6.58], [6.092, 1.768, 10.405], [6.886, 3.96, 0.719], [8.988, 7.698, 3.837], [7.072, 1.553, 5.306], [10.205, 10.003, 1.997], [8.446, 2.673, 9.296], [0.273, 6.919, 9.138], [2.123, 1.696, 1.51], [0.912, 0.3, 9.428], [5.895, 7.305, 4.901], [6.723, 4.395, 8.734], [2.737, 6.146, 3.978], [7.201, 9.256, 6.043], [1.247, 8.448, 3.931], [3.878, 3.11, 0.545], [1.676, 9.539, 6.893], [3.72, 8.365, 5.192], [6.061, 9.488, 9.612], [4.457, 1.858, 5.918], [9.116, 5.132, 8.192], [6.919, 9.541, 1.5], [2.026, 3.959, 9.268], [5.732, 3.685, 4.845], [0.546, 7.166, 1.366], [8.14, 5.375, 5.412], [5.489, 10.253, 4.107], [5.763, 2.008, 2.54], [1.354, 4.382, 1.566], [3.116, 6.326, 1.171], [1.241, 0.84, 4.611], [1.674, 3.44, 4.246], [4.711, 2.915, 8.112], [4.848, 9.87, 6.945], [1.609, 6.712, 6.502], [6.339, 6.812, 0.913], [0.424, 4.616, 6.55], [10.539, 2.599, 8.012], [7.826, 5.291, 3.021], [8.441, 1.437, 1.75], [3.712, 1.829, 3.661], [4.447, 7.397, 8.054], [9.706, 2.394, 4.857], [8.854, 5.554, 0.309], [4.691, 5.317, 9.659], [3.095, 8.66, 9.835], [2.082, 1.712, 6.995], [8.576, 0.197, 9.985], [0.185, 2.553, 0.191], [8.762, 8.336, 0.367]], "Ti": [[4.482, 9.13, 8.673], [1.512, 3.403, 7.618], [10.279, 6.296, 7.462], [1.963, 8.326, 5.618], [5.869, 6.06, 8.312], [9.929, 1.579, 9.477], [1.662, 5.072, 5.122], [5.263, 3.497, 9.787], [6.374, 5.399, 4.654], [1.608, 5.984, 2.27], [2.564, 2.018, 5.019]]}}, "run_times": ["melt and quench on the learned potential PET-MAD-S 1.6 (with VASP's single points, to correct its pressure), 6 runs (98 to 103 atoms): 4,342 to 10,745 s each on 4 vCPUs (AMD EPYC, Intel Xeon).", "r²SCAN+rVV10 relaxation in VASP, 6 runs (98 to 103 atoms): 413 to 1,506 s each on 16 vCPUs (AMD EPYC, Intel Xeon).", "r²SCAN response to a field in VASP, 4 runs (98 to 103 atoms): 2,186 to 3,036 s each on 16 vCPUs (AMD EPYC).", "r²SCAN+rVV10 force constants in VASP, 4 runs (98 to 103 atoms): 530 to 1,063 s each on 16 vCPUs (AMD EPYC, Intel Xeon).", "r²SCAN+rVV10 elastic constants in VASP, 6 runs (98 to 103 atoms): 768 to 1,356 s each on 16 vCPUs (AMD EPYC, Intel Xeon).", "HSE06 levels in VASP, 4 runs (98 to 103 atoms): 171 to 311 s each on 16 vCPUs (AMD EPYC, Intel Xeon).", "r²SCAN optical spectrum in VASP, 4 runs (98 to 103 atoms): 472 to 875 s each on 16 vCPUs (AMD EPYC)."]}